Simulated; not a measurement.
{"material": "amorphous Dy₀.₇Hf₀.₃O₁.₆₅ on 4H-SiC", "family": "amorphous insulators on GaN and silicon carbide", "design": {"channel": "4H-SiC", "host": "Dy", "guest": "Hf", "share": 0.3, "nitrogen": 0}, "what": "band alignment of amorphous Dy₀.₇Hf₀.₃O₁.₆₅ on 4H-SiC(0001)", "method": "The line-up is the mean of 10 stacks in r²SCAN, and the insulator's edges are the median of 6 vibrating cells in dielectric-dependent PBE0. All were quenched with the learned potential PET-MAD. The channel's edges are HSE06's, with spin–orbit coupling. The code is our DFT code, but for the channel's lattice and spin–orbit shift and the permittivity, which are VASP's. The interfaces are abrupt, with no interlayer. A stack has a gap if r²SCAN gives it over 0.3 eV at its one k-point. The others are averaged in, and the barriers are unsound if they are the majority. The optical permittivity is from r²SCAN in VASP.", "check_against_measurements": {"summary": "Barriers for holes were compared with 18 photoemission values from three groups, mostly of simple oxides on GaN. A change of insulator within one group's values was 0.63 eV off, against 1.03 eV for predicting no change, but among the metal oxides alone it was hardly better than predicting no change. Barriers for electrons failed the same check (1.6 eV off, no better than no change), and oxynitrides, the interface's own dipole and the other properties are unchecked.", "properties": {"barrier for holes": {"bar": "missed, with an error in a change of 0.63 eV, where 0.5 was allowed and predicting no change gives 1.03", "least_change_taken_as_resolved": "0.65 eV"}}, "failed": {"barrier for electrons": "an error in a change of 1.63 eV, against a bar of 0.50 and 1.60 for predicting no change"}}, "known_limit": "Against 12 measured cases on GaN and SiC, ten of this method's conduction edges were within about 0.8 eV, as often high as low. MgO's was about 3 eV too low, and that of an oxide of Al and Ti 1.5 eV too high. So a change in the barrier for electrons between insulators was no better than predicting none. Where our DFT code holds a lanthanide's 4f shell in the core, it uses pslibrary's PAW files with an added f projector. That projector was set by agreement with VASP, so a repeat in VASP isn't wholly independent.", "caveats": ["The learned potential treated Dy as Y. DFT has Dy with its 4f shell in the core, so the edges leave out any 4f levels.", "By our own rule, a cell is partly crystallised if its cations' strongest Bragg peak is over half a perfect crystal's. Glassy ones have 0.15 to 0.4 of it, and some lie between.", "The hybrid's gaps of these glasses can miss those of real films by about 2 eV either way. Silica's is 9.9 eV against a measured 8.9 (Afanas'ev and Stesmans, 2000), and MgO's barriers on GaN are 2.3 eV for holes and 0.1 for electrons, against a measured 1.2 and 2.8 (Supardan and colleagues, 2019)."], "percent_of_stacks_with_a_gap": 100.0, "channel_gap_ev": 3.137, "values": {"electron_barrier_ev": 0.062, "hole_barrier_ev": 2.67, "insulator_gap_ev": 5.87, "density_g_cm3": 8.387, "optical_permittivity": 3.843}, "standard_errors_of_sampling": {"electron_barrier_ev": 0.091, "hole_barrier_ev": 0.064, "insulator_gap_ev": 0.077, "density_g_cm3": 0.081, "optical_permittivity": 0.036}, "partly_crystallised_but_counted_with_the_rest": {"stacks": "4 of 10", "cells_of_the_glass": "2 of 6"}, "definitions": "The barrier for holes is the channel's valence edge less the insulator's, and that for electrons is the insulator's conduction edge less the channel's. By our own rule, the glass's valence edge passes over one filled level for every 20 anions, which in oxides usually puts it 0.2 to 0.7 eV under the highest, and with nitrogen can put it further. Its conduction edge passes over up to as many empty levels that are spread over fewer than ten atoms.", "run_times": ["r²SCAN and HSE06 on the channel's crystal in our DFT code (8 atoms): 8 s on 16 vCPUs (Intel Xeon).", "melt, quench and vibrations of the glass with PET-MAD, 6 runs (98 atoms): 1,525 to 2,389 s each on 4 vCPUs (AMD EPYC).", "r²SCAN relaxation of the glass in our DFT code, 6 runs (98 atoms): 122 to 829 s each on 16 vCPUs (AMD EPYC).", "levels of the glass in our DFT code, once with HSE06 and twice with dielectric-dependent PBE0, 6 runs (98 atoms): 315 to 816 s each on 16 vCPUs (AMD EPYC, Intel Xeon).", "melt and quench of the insulator on the channel with PET-MAD, 10 runs (270 atoms): 960 to 3,672 s each on 16 vCPUs (AMD EPYC).", "r²SCAN relaxation of the stack in our DFT code, 10 runs (366 atoms): 210 to 663 s each on 16 vCPUs (AMD EPYC, Intel Xeon)."]}